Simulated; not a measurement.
{"formula": "CuN3", "space_group": "I4_1/amd", "property": "shifts of the vibrations at Γ with pressure", "method": {"name": "harmonic modes at Γ, from force constants by displacements in r²SCAN+rVV10, in cells with 2% less and more volume, with the shape and atoms relaxed", "program": "The DFT code, with our own scripts for the modes and their slopes", "known_error": "In our tests on 14 insulators without moments, half of 62 measured slopes, all under 10 cm⁻¹ per GPa, were met within 0.4, and nine in ten within 1.1."}, "notes": ["A Grüneisen parameter is −d ln ν/d ln V, and a slope is that times the frequency over the bulk modulus, both at zero pressure and 0 K.", "A line whose frequency is imaginary or zero is given no shift.", "Under 50 cm⁻¹ neither a Grüneisen parameter nor a slope counts as a value, since a small error in the forces can change them much.", "In our tests, two codes' Grüneisen parameters differed by up to 0.15 for lines above 170 cm⁻¹, and mostly by up to 0.4 for those from 90 to 150, and none under 90 was compared. For a line near 90 cm⁻¹ that pressure softens fast, they were −5.9 and −4.4.", "Polar modes are taken at their transverse frequencies.", "A negative frequency is an imaginary one.", "The remaining notes are on the crystal's structure and ground state.", "r²SCAN makes azides too stable beside N₂. So an azide can seem stable though the real one would release energy by giving off N₂."], "caution": "Some of these results are doubtful; see the notes after them.", "structure": {"origin_choice": 2, "cell": {"a": 7.915, "c": 5.811}, "sites": [["Cu", "8c", 0, 0, 0], ["N", "8d", 0, 0, 0.5], ["N", "16h", 0, 0.0653, 0.6824]], "relaxed_in": "r²SCAN+rVV10", "starting_structure": "a calculated one from the Materials Project"}, "values": {"highest_mode_slope_cm-1_per_GPa": null, "highest_mode_gruneisen_parameter": null, "least_gruneisen_parameter_of_modes_from_50_cm-1": null, "modes": [{"frequency_cm-1": -138, "symmetry": "B1u", "allowed_in": "neither Raman nor infrared", "gruneisen_parameter": null, "slope_cm-1_per_GPa": null, "kinetic_energy_and_motion": "N 78%, Cu 22%; shifts N₃ groups"}, {"frequency_cm-1": -95, "symmetry": "Eu", "allowed_in": "infrared", "gruneisen_parameter": null, "slope_cm-1_per_GPa": null, "kinetic_energy_and_motion": "N 58%, Cu 42%; shifts N₃ groups"}, {"frequency_cm-1": -70, "symmetry": "Eg", "allowed_in": "Raman", "gruneisen_parameter": null, "slope_cm-1_per_GPa": null, "kinetic_energy_and_motion": "N 100%; turns N₃ groups"}, {"frequency_cm-1": -64, "symmetry": "A2u", "allowed_in": "infrared", "gruneisen_parameter": null, "slope_cm-1_per_GPa": null, "kinetic_energy_and_motion": "Cu 99%"}, {"frequency_cm-1": 35, "symmetry": "B1u", "allowed_in": "neither Raman nor infrared", "gruneisen_parameter": null, "slope_cm-1_per_GPa": null, "kinetic_energy_and_motion": "Cu 77%, N 23%"}, {"frequency_cm-1": 40, "symmetry": "A1u", "allowed_in": "neither Raman nor infrared", "gruneisen_parameter": null, "slope_cm-1_per_GPa": null, "kinetic_energy_and_motion": "Cu 98%"}, {"frequency_cm-1": 41, "symmetry": "Eu", "allowed_in": "infrared", "gruneisen_parameter": null, "slope_cm-1_per_GPa": null, "kinetic_energy_and_motion": "Cu 95%"}, {"frequency_cm-1": 59, "symmetry": "B2u", "allowed_in": "neither Raman nor infrared", "gruneisen_parameter": null, "slope_cm-1_per_GPa": null, "kinetic_energy_and_motion": "Cu 99%"}, {"frequency_cm-1": 77, "symmetry": "Eu", "allowed_in": "infrared", "gruneisen_parameter": null, "slope_cm-1_per_GPa": null, "kinetic_energy_and_motion": "Cu 65%, N 35%"}, {"frequency_cm-1": 86, "symmetry": "B2g", "allowed_in": "Raman", "gruneisen_parameter": null, "slope_cm-1_per_GPa": null, "kinetic_energy_and_motion": "N 100%; turns N₃ groups"}, {"frequency_cm-1": 87, "symmetry": "A2g", "allowed_in": "neither Raman nor infrared", "gruneisen_parameter": null, "slope_cm-1_per_GPa": null, "kinetic_energy_and_motion": "N 100%; turns N₃ groups"}, {"frequency_cm-1": 113, "symmetry": "B2u", "allowed_in": "neither Raman nor infrared", "gruneisen_parameter": null, "slope_cm-1_per_GPa": null, "kinetic_energy_and_motion": "Cu 71%, N 29%"}, {"frequency_cm-1": 152, "symmetry": "A2u", "allowed_in": "infrared", "gruneisen_parameter": null, "slope_cm-1_per_GPa": null, "kinetic_energy_and_motion": "N 99%; shifts N₃ groups"}, {"frequency_cm-1": 166, "symmetry": "A1u", "allowed_in": "neither Raman nor infrared", "gruneisen_parameter": null, "slope_cm-1_per_GPa": null, "kinetic_energy_and_motion": "N 98%; shifts N₃ groups"}, {"frequency_cm-1": 176, "symmetry": "Eu", "allowed_in": "infrared", "gruneisen_parameter": null, "slope_cm-1_per_GPa": null, "kinetic_energy_and_motion": "N 97%; shifts N₃ groups"}, {"frequency_cm-1": 232, "symmetry": "A1g", "allowed_in": "Raman", "gruneisen_parameter": null, "slope_cm-1_per_GPa": null, "kinetic_energy_and_motion": "N 100%; turns N₃ groups"}, {"frequency_cm-1": 248, "symmetry": "B2u", "allowed_in": "neither Raman nor infrared", "gruneisen_parameter": null, "slope_cm-1_per_GPa": null, "kinetic_energy_and_motion": "N 99%; shifts N₃ groups"}, {"frequency_cm-1": 289, "symmetry": "Eg", "allowed_in": "Raman", "gruneisen_parameter": null, "slope_cm-1_per_GPa": null, "kinetic_energy_and_motion": "N 100%; turns N₃ groups"}, {"frequency_cm-1": 367, "symmetry": "A2u", "allowed_in": "infrared", "gruneisen_parameter": null, "slope_cm-1_per_GPa": null, "kinetic_energy_and_motion": "N 64%, Cu 36%; stretches Cu–N"}, {"frequency_cm-1": 374, "symmetry": "B1g", "allowed_in": "Raman", "gruneisen_parameter": null, "slope_cm-1_per_GPa": null, "kinetic_energy_and_motion": "N 100%; turns N₃ groups"}, {"frequency_cm-1": 389, "symmetry": "Eu", "allowed_in": "infrared", "gruneisen_parameter": null, "slope_cm-1_per_GPa": null, "kinetic_energy_and_motion": "N 69%, Cu 31%; shifts N₃ groups"}, {"frequency_cm-1": 414, "symmetry": "B2u", "allowed_in": "neither Raman nor infrared", "gruneisen_parameter": null, "slope_cm-1_per_GPa": null, "kinetic_energy_and_motion": "N 73%, Cu 27%; shifts N₃ groups"}, {"frequency_cm-1": 491, "symmetry": "B1u", "allowed_in": "neither Raman nor infrared", "gruneisen_parameter": null, "slope_cm-1_per_GPa": null, "kinetic_energy_and_motion": "N 99%; bends N₃ groups"}, {"frequency_cm-1": 497, "symmetry": "Eu", "allowed_in": "infrared", "gruneisen_parameter": null, "slope_cm-1_per_GPa": null, "kinetic_energy_and_motion": "N 99%; bends N₃ groups"}, {"frequency_cm-1": 501, "symmetry": "A1u", "allowed_in": "neither Raman nor infrared", "gruneisen_parameter": null, "slope_cm-1_per_GPa": null, "kinetic_energy_and_motion": "N 100%; bends N₃ groups"}, {"frequency_cm-1": 570, "symmetry": "A2u", "allowed_in": "infrared", "gruneisen_parameter": null, "slope_cm-1_per_GPa": null, "kinetic_energy_and_motion": "N 96%; bends N₃ groups"}, {"frequency_cm-1": 570, "symmetry": "Eu", "allowed_in": "infrared", "gruneisen_parameter": null, "slope_cm-1_per_GPa": null, "kinetic_energy_and_motion": "N 97%; bends N₃ groups"}, {"frequency_cm-1": 584, "symmetry": "B2u", "allowed_in": "neither Raman nor infrared", "gruneisen_parameter": null, "slope_cm-1_per_GPa": null, "kinetic_energy_and_motion": "N 98%; bends N₃ groups"}, {"frequency_cm-1": 1312, "symmetry": "B1g", "allowed_in": "Raman", "gruneisen_parameter": null, "slope_cm-1_per_GPa": null, "kinetic_energy_and_motion": "N 100%; stretches N–N symmetrically"}, {"frequency_cm-1": 1329, "symmetry": "Eg", "allowed_in": "Raman", "gruneisen_parameter": null, "slope_cm-1_per_GPa": null, "kinetic_energy_and_motion": "N 100%; stretches N–N symmetrically"}, {"frequency_cm-1": 1350, "symmetry": "A1g", "allowed_in": "Raman", "gruneisen_parameter": null, "slope_cm-1_per_GPa": null, "kinetic_energy_and_motion": "N 100%; stretches N–N symmetrically"}, {"frequency_cm-1": 2073, "symmetry": "B2u", "allowed_in": "neither Raman nor infrared", "gruneisen_parameter": null, "slope_cm-1_per_GPa": null, "kinetic_energy_and_motion": "N 100%; stretches N–N antisymmetrically"}, {"frequency_cm-1": 2079, "symmetry": "Eu", "allowed_in": "infrared", "gruneisen_parameter": null, "slope_cm-1_per_GPa": null, "kinetic_energy_and_motion": "N 100%; stretches N–N antisymmetrically"}, {"frequency_cm-1": 2138, "symmetry": "A2u", "allowed_in": "infrared", "gruneisen_parameter": null, "slope_cm-1_per_GPa": null, "kinetic_energy_and_motion": "N 100%; stretches N–N antisymmetrically"}], "bulk_modulus_GPa": 22, "percent_change_of_axes_for_1_percent_of_volume": {"a": 0.55, "c": -0.09}}, "measured": ["Measured on CuN3 (I41/a): bulk modulus 23 GPa."], "ground_state": {"method": "r²SCAN+rVV10", "program": "dft", "energy_above_hull_meV_per_atom": 598, "magnetic_order": "none"}, "notes_on_the_results": {"notes": ["An imaginary frequency means that in r²SCAN+rVV10 the crystal would distort along that vibration. Moving the atoms along the vibration at 138i cm⁻¹ would lower the space group to I-42d.", "No shift counts as a value, since the structure is unstable as calculated.", "Its harmonic spectrum, by frozen waves, has a mode of 138i cm⁻¹ at Γ, so the crystal may distort at 0 K, and all of this is for the undistorted structure.", "The remaining notes are on the crystal's structure and ground state.", "The crystal's relaxation began in space group I4_1/a with 16 atoms in the primitive cell, and ended within 0.03 Å of the higher symmetry of space group I4_1/amd.", "The crystal's strongest bonds, judged by their lengths, formed chains before its relaxation, and now form a three-dimensional network.", "At its size, the gap in r²SCAN+rVV10 is typically 20 to 40% too narrow, by our tests, and can be under half the real one."]}, "run_times": {"this_property": ["r²SCAN+rVV10 relaxation in a fixed cell, 5 runs (16 atoms, 256 k-points): from 6 s (1 step) to 12 s (4 steps) on 16 vCPUs (AMD EPYC), summing to 49 s.", "r²SCAN+rVV10 finite-difference Γ-point phonons with their ground state, 3 runs (16 atoms, 160 k-points): 66 to 77 s each on 16 vCPUs (AMD EPYC), summing to 3.6 min.", "Together these used 71 vCPU-minutes."]}}